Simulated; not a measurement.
{"formula": "Y6BiS4", "space_group": "Cmcm", "property": "electric field gradients and quadrupole couplings", "method": {"name": "r²SCAN", "program": "dft", "known_error": "In our tests on 74 crystals, 83 quadrupole couplings of various elements lay typically 10% from the measured ones, and within 25% four times in five, though small ones can be far off."}, "notes": ["The gradients are for atoms at rest. Vzz is the tensor's principal value of largest size. A coupling is the size of eQVzz/h, for the isotope's tabulated quadrupole moment Q (Stone, IAEA, INDC(NDS)-0833, 2021, and for Bi arXiv:2503.19488). A site's number counts its element's sites in the structure's order. The gradients are calculated with harder PAW data than usual, which can change the gradients at elements other than Bi by about a tenth.", "Spin–orbit coupling is left out, which can move the gradients at and beside Bi. In our tests it moved some heavy elements' by next to nothing, and Bi's in Bi₂Se₃ by over half."], "values": {"sites": {"Y1": {"Vzz_1e21_V_per_m2": -3.46, "asymmetry": 0.23}, "Y2": {"Vzz_1e21_V_per_m2": 4.47, "asymmetry": 0.51}, "Y3": {"Vzz_1e21_V_per_m2": 2.31, "asymmetry": 0.02}, "Y4": {"Vzz_1e21_V_per_m2": -2.64, "asymmetry": 0.27}, "Bi": {"Vzz_1e21_V_per_m2": -34.5, "asymmetry": 0.58, "Vzz_axis": "along a", "isotope": "209Bi", "quadrupole_coupling_size_MHz": 352, "highest_NQR_line_MHz": 57.0}, "S1": {"Vzz_1e21_V_per_m2": -1.13, "asymmetry": 0.67, "isotope": "33S", "quadrupole_coupling_size_MHz": 1.9, "highest_NQR_line_MHz": 1.02}, "S2": {"Vzz_1e21_V_per_m2": 0.69, "asymmetry": 0.73, "isotope": "33S", "quadrupole_coupling_size_MHz": 1.16, "highest_NQR_line_MHz": 0.627}}}, "structure": {"cell": {"a": 4.015, "b": 12.906, "c": 20.088}, "sites": [["Y", "4a", 0, 0, 0], ["Y", "4c", 0, 0.152, 0.25], ["Y", "8f", 0, 0.2715, 0.587], ["Y", "8f", 0, 0.459, 0.1577], ["Bi", "4c", 0, 0.835, 0.25], ["S", "8f", 0, 0.0925, 0.1214], ["S", "8f", 0, 0.3609, 0.038]], "relaxed_in": "r²SCAN", "starting_structure": "a calculated one from the Alexandria database"}, "ground_state": {"method": "r²SCAN", "program": "dft", "energy_above_hull_meV_per_atom": 11, "magnetic_order": "none"}, "notes_on_the_results": {"notes": ["By Löwdin's projections, Bi's p orbital along the axis of Vzz holds 1.32 electrons, and the two across it 1.27 each on average. These counts move charge from anions to cations, so they compare only between sites with like neighbours, and to about 0.03 electron. In our tests an imbalance of under 0.2 electron followed the gradient poorly.", "At Y1, Y2, Y3, Y4, S1 and S2, a coarser mesh of k-points may change the gradient by up to a quarter, or by 0.04 × 10²¹ V/m² where it is small."]}, "run_times": {"this_property": ["r²SCAN single point with electric field gradients, 2 runs (22 atoms, 800 eV cutoff): 54 s (192 k-points) and 73 s (384 k-points) on 16 vCPUs (AMD EPYC).", "r²SCAN single point (22 atoms, 192 k-points): 28 s on 16 vCPUs (AMD EPYC).", "Together these used 41 vCPU-minutes."]}}